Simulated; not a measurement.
{"material": "amorphous Ta₇₆Ba₁₇Ti₇ oxide", "family": "optical oxide films and glasses", "design": {"base": "Ta", "second": "Ti", "second_percent": 7, "third": "Ba", "third_percent": 17, "fourth": null, "fourth_percent": 0}, "nominal_atomic_percent": {"Ba": 5.3, "O": 68.85, "Ta": 23.68, "Ti": 2.18}, "method": "One cell of this glass, which learned potentials quenched from the melt and DFT then relaxed. One cell's values scatter about the glass's. Springs kept the hot anions from pairing. So fast a quench leaves more disorder than a real glass has, and the composition may really crystallise or unmix. VASP then calculated the cells in r²SCAN+rVV10 at one k-point, without spin. A cell counts as relaxed if no force is over 0.15 eV/Å. A learned potential proposes how the ions follow a strain or a field, and directions in which it slides are pinned. That can leave one cell's modulus a fifth too high. The moduli are Voigt's averages, an upper bound. Neighbours are counted within 1.32 times the cation's usual distance to its three nearest anions, and their means are over the cations. The mean bond length averages each kind of bond's median. The formation energy is from the elements' crystals and molecules, whose runs had their own cutoff and k-meshes, with no correction. The electrons' responses are plain r²SCAN's. The spectrum is of independent electrons on a finer mesh, with the empty bands raised by HSE06's shift. Tauc's line is fitted where α is 30,000 to 200,000 per cm, and no gap is given where it ends well below the cells' lowest transitions. The index is at 633 nm, from ε∞ in a finite field, with that spectrum's dispersion.", "check_against_measurements": {"summary": "Against measurements on dense films and bulk glasses of oxides and oxynitrides, this method's mean error, and its root-mean-square error in a change, were: density 1% low and 5% (45 cases); Young's modulus 18% low and 21% (29 cases); index 1% high and 3% (34 cases); dielectric constant κ 3% low and 37% (76 cases); Tauc gap 13% low and 23% (31 cases, and 1 with no value). Over amorphous materials of all sorts, they were 1% high and 2% for 50 bond lengths, and 1% high and 13% for 53 coordination numbers. No formation energy or thermal conductivity was compared.", "properties": {"density": {"bar": "met", "least_change_taken_as_resolved": "12%"}, "Young's modulus": {"bar": "missed, with an error in a change of 21% (23% among films), against a bar of 11% and 64% for predicting no change", "least_change_taken_as_resolved": "26%"}, "refractive index": {"bar": "missed, with an error in a change of 4.1% among films, against a bar of 3.5% and 19% for predicting no change", "least_change_taken_as_resolved": "7%"}, "dielectric constant κ": {"bar": "missed, with an error in a change of 37% (45% among films), against a bar of 15% and 90% for predicting no change", "least_change_taken_as_resolved": "57%"}, "Tauc gap": {"bar": "missed, with an error in a change of 23%, against a bar of 9% and 39% for predicting no change", "least_change_taken_as_resolved": "26%"}, "mean bond length": {"bar": "missed, with an error in a change of 2.7% among films, against a bar of 2% and 22% for predicting no change", "least_change_taken_as_resolved": "4%"}, "mean coordination number": {"bar": "missed, with an error in a change of 13% (15% among films), against a bar of 10% and 69% for predicting no change", "least_change_taken_as_resolved": "17%"}}}, "atoms_in_the_cell": {"Ba": 5, "O": 69, "Ta": 24, "Ti": 2}, "density_g_per_cm3": 7.499, "youngs_modulus_gpa": 82.784, "mean_coordination": 6.452, "mean_bond_length_angstrom": 2.205, "formation_energy_ev_per_atom": -3.128, "static_dielectric_constant": 20.358, "refractive_index": 2.084, "tauc_gap_ev": 4.61, "bulk_modulus_gpa": 73.554, "shear_modulus_gpa": 31.539, "electronic_dielectric_constant": 4.18, "hse06_gap_between_levels_at_gamma_ev": 4.664, "failures": [], "structure_from_the_learned_potential": {"cubic_cell_side_angstrom": 11.258, "positions_angstrom": {"Ba": [[5.434, 4.388, 2.927], [4.394, 0.241, 0.046], [9.75, 4.261, 6.35], [8.946, 7.766, 5.007], [4.407, 7.864, 4.581]], "O": [[9.849, 11.245, 8.126], [1.364, 4.003, 0.686], [0.925, 1.686, 1.695], [4.072, 5.226, 5.81], [8.638, 2.468, 9.276], [7.853, 7.088, 0.617], [6.474, 1.415, 4.029], [11.231, 7.299, 2.534], [8.802, 5.169, 3.86], [7.208, 5.815, 8.091], [5.066, 3.969, 7.901], [6.999, 10.979, 9.147], [4.86, 9.627, 7.968], [1.439, 3.713, 6.095], [0.176, 6.24, 5.236], [1.045, 11.087, 7.024], [8.622, 10.596, 4.53], [5.559, 6.978, 1.928], [3.944, 5.26, 0.055], [0.121, 4.575, 3.008], [2.784, 7.599, 1.439], [2.534, 10.286, 1.289], [8.184, 1.425, 6.171], [10.792, 1.924, 7.087], [9.688, 0.19, 1.948], [4.584, 7.042, 7.493], [3.739, 2.456, 10.224], [5.714, 1.178, 7.286], [2.556, 9.993, 9.168], [2.586, 5.047, 3.299], [5.92, 6.618, 10.341], [6.488, 8.88, 3.465], [7.679, 3.98, 1.557], [0.577, 10.323, 3.215], [10.041, 6.501, 7.68], [8.811, 8.46, 2.337], [2.205, 0.162, 4.979], [6.918, 10.69, 1.911], [7.86, 8.297, 8.955], [1.291, 2.308, 4.032], [0.513, 5.957, 10.133], [7.339, 1.518, 0.312], [4.46, 2.758, 5.391], [2.772, 1.904, 7.101], [10.781, 9.543, 5.787], [6.838, 3.986, 5.866], [1.865, 8.285, 3.893], [10.071, 5.59, 1.097], [8.693, 4.951, 10.199], [9.828, 3.123, 0.499], [8.101, 10.004, 7.051], [10.847, 0.767, 4.946], [3.537, 7.753, 9.966], [0.038, 8.851, 0.624], [2.791, 4.534, 8.55], [6.512, 6.627, 5.436], [8.131, 9.604, 11.225], [11.143, 3.381, 9.361], [5.889, 10.404, 5.431], [6.158, 3.791, 10.386], [9.453, 0.243, 10.408], [5.37, 8.951, 0.425], [1.523, 7.634, 8.167], [10.731, 9.213, 9.067], [2.659, 8.96, 6.316], [9.785, 2.483, 3.236], [3.617, 2.72, 2.134], [0.636, 0.849, 9.723], [9.676, 7.367, 10.361]], "Ta": [[6.944, 10.779, 3.85], [1.309, 9.789, 5.202], [11.086, 7.24, 8.929], [11.059, 0.966, 2.959], [6.243, 10.643, 7.361], [4.316, 7.136, 0.327], [8.616, 10.023, 9.271], [6.845, 8.501, 1.542], [4.285, 4.068, 9.79], [1.461, 9.015, 1.919], [6.173, 2.243, 5.759], [9.865, 7.552, 1.054], [3.345, 8.315, 8.161], [0.986, 6.139, 3.657], [3.201, 3.832, 6.835], [0.86, 10.571, 8.796], [1.289, 1.692, 5.964], [7.693, 6.585, 9.83], [11.108, 4.364, 10.95], [7.863, 3.276, 10.913], [9.391, 4.171, 2.468], [1.948, 3.291, 2.441], [9.527, 0.161, 6.219], [5.845, 5.612, 6.8]], "Ti": [[8.423, 0.097, 0.672], [10.277, 1.757, 9.045]]}}, "structure_relaxed_by_dft": {"cubic_cell_side_angstrom": 11.131, "positions_angstrom": {"Ba": [[5.403, 4.282, 2.903], [4.413, 0.31, 0.011], [9.552, 4.151, 6.435], [8.855, 7.634, 5.022], [4.303, 7.613, 4.473]], "O": [[9.606, 0.039, 8.079], [1.358, 3.953, 0.59], [0.889, 1.65, 1.601], [4.046, 5.124, 5.676], [8.54, 2.397, 9.165], [7.675, 6.995, 0.592], [6.497, 1.556, 3.752], [10.994, 7.266, 2.541], [8.724, 5.121, 3.868], [7.23, 5.703, 7.916], [4.971, 3.968, 7.843], [6.952, 10.876, 9.165], [4.952, 9.478, 7.743], [1.415, 3.657, 5.993], [0.241, 6.12, 5.169], [1.072, 10.877, 6.993], [8.548, 10.449, 4.47], [5.427, 6.916, 1.98], [3.879, 5.151, 0.205], [0.143, 4.52, 2.89], [2.656, 7.424, 1.441], [2.519, 10.128, 1.18], [8.091, 1.386, 6.067], [10.699, 1.822, 6.987], [9.484, 0.158, 2.053], [4.567, 6.924, 7.39], [3.608, 2.469, 10.094], [5.708, 1.335, 7.374], [2.878, 10.04, 9.087], [2.593, 4.974, 3.209], [5.757, 6.409, 10.166], [6.253, 8.925, 3.522], [7.612, 3.991, 1.507], [0.608, 10.215, 3.17], [10.0, 6.512, 7.516], [8.574, 8.316, 2.405], [2.28, 0.136, 4.97], [6.764, 10.525, 1.805], [7.639, 8.206, 8.871], [1.294, 2.246, 3.937], [0.566, 5.931, 9.961], [7.22, 1.509, 0.363], [4.325, 2.637, 5.308], [2.729, 1.888, 7.136], [10.651, 9.39, 5.768], [6.704, 3.831, 5.78], [1.824, 8.169, 3.832], [9.932, 5.568, 1.045], [8.65, 4.879, 10.042], [9.749, 3.057, 0.484], [8.009, 9.865, 6.947], [10.843, 0.654, 4.901], [3.408, 7.549, 9.801], [11.123, 8.756, 0.564], [2.7, 4.583, 8.457], [6.459, 6.489, 5.281], [8.173, 9.422, 0.045], [11.028, 3.327, 9.173], [5.869, 10.844, 5.394], [6.067, 3.716, 10.241], [9.397, 0.263, 10.383], [5.295, 8.786, 0.326], [1.421, 8.117, 8.254], [10.518, 9.2, 9.044], [2.679, 8.769, 6.222], [9.669, 2.46, 3.265], [3.609, 2.615, 2.044], [0.683, 0.7, 9.637], [9.5, 7.277, 10.201]], "Ta": [[6.899, 10.773, 3.752], [1.294, 9.682, 5.149], [10.94, 7.236, 8.858], [10.947, 0.985, 2.933], [6.284, 10.672, 7.368], [4.196, 7.046, 0.304], [8.571, 9.834, 9.256], [6.677, 8.393, 1.602], [4.173, 4.088, 9.716], [1.41, 8.913, 1.861], [6.038, 2.07, 5.613], [9.656, 7.507, 1.053], [3.434, 8.299, 8.025], [1.003, 6.099, 3.57], [3.159, 3.789, 6.782], [1.064, 10.289, 8.746], [1.301, 1.66, 5.916], [7.549, 6.471, 9.695], [10.955, 4.324, 10.753], [7.763, 3.219, 10.773], [9.307, 4.145, 2.462], [1.954, 3.246, 2.341], [9.449, 0.13, 6.161], [5.816, 5.471, 6.669]], "Ti": [[8.317, 0.097, 0.713], [10.187, 1.635, 9.047]]}}, "run_times": ["melt and quench on the learned potential PET-MAD-S 1.6 (with VASP's single points, to correct its pressure), 6 runs (100 to 103 atoms): 7,973 to 13,370 s each on 4 vCPUs (AMD EPYC).", "r²SCAN+rVV10 relaxation in VASP, 6 runs (100 to 103 atoms): 674 to 5,387 s each on 16 vCPUs (AMD EPYC, Intel Xeon).", "r²SCAN response to a field in VASP, 3 runs (100 to 103 atoms): 1,494 to 4,579 s each on 16 vCPUs (AMD EPYC, Intel Xeon).", "r²SCAN+rVV10 force constants in VASP, 3 runs (100 to 103 atoms): 963 to 1,302 s each on 16 vCPUs (AMD EPYC).", "r²SCAN+rVV10 elastic constants in VASP, 5 runs (100 to 103 atoms): 1,063 to 1,698 s each on 16 vCPUs (AMD EPYC, Intel Xeon).", "HSE06 levels in VASP, 3 runs (100 to 103 atoms): 345 to 603 s each on 16 vCPUs (AMD EPYC).", "r²SCAN optical spectrum in VASP, 3 runs (100 to 103 atoms): 1,007 to 1,319 s each on 16 vCPUs (AMD EPYC, Intel Xeon)."]}